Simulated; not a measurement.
{"formula": "MgRh2P", "space_group": "Pnma", "property": "orbital make-up of the electronic states", "method": {"name": "r²SCAN, with Löwdin's projections of the states", "program": "our DFT code", "known_error": "In our tests on 61 crystals, our DFT code and VASP agreed within 0.05 eV on a centre and 1 point on a share nine times in ten, but another choice of orbitals often changes a share by 10 to 60% of itself, and typically moves a centre by 0.1 eV, or by 0.3 for an early metal's d and 0.7 for a metal's p."}, "notes": ["Our DFT code projects the states on free atoms' orbitals, made orthogonal by Löwdin's method, and our own script averages over energy, so counts and shares are approximate.", "A shell's centre is the mean energy of the middle 80% of its filled states, over all its element's atoms, and its marks are the means around their 10% and 90% points. Its count includes its share of the bonds, so a formally empty shell has one too.", "Energies are from the Fermi level, and states are counted down to −12 eV, or −17 for P 3p. A shell may have gaps between its marks, so its centre is a mean and needn't be a level. Weight in a distant band can pull a mark far out, and the centre too.", "Densities of states are of both spins, and are converged to about 5%, except beside narrow peaks and in dips. Those at the Fermi level are averaged over about 0.1 eV, so beside a steep edge they take in its tail.", "The rest of the states lies in shells that aren't named, such as most elements' outer s, or in no orbital, as between the atoms. Most metals' empty p shells aren't projected on, so their neighbours' counts and shares take in part of that weight."], "values": {"filled_shells": {"Rh 4d": {"electrons_per_atom": 8.4, "centre_eV": -2.92, "lower_mark_eV": -5.5, "upper_mark_eV": -1.0}, "P 3p": {"electrons_per_atom": 3.7, "centre_eV": -5.59, "lower_mark_eV": -7.2, "upper_mark_eV": -2.0}}, "states_at_the_fermi_level_per_eV_per_atom": 0.37, "mean_states_per_eV_per_atom_in_ranges_from_the_fermi_level": {"−1.5 to 0 eV": 0.65, "−0.3 to 0 eV": 0.35, "0 to 0.3 eV": 0.41, "0 to 1.5 eV": 0.35}, "shares_at_the_fermi_level_percent": {"Rh 4d": 59, "P 3p": 15, "the rest": 26}, "states_at_the_fermi_level_per_eV_per_atom_of_its_element": {"Rh 4d": 0.43, "P 3p": 0.23}}, "structure": {"cell": {"a": 6.1, "b": 6.877, "c": 5.446}, "sites": [["Mg", "4c", 0.0189, 0.25, 0.0737], ["Rh", "8d", 0.1695, 0.5418, 0.3374], ["P", "4c", 0.1163, 0.25, 0.566]], "relaxed_in": "r²SCAN", "starting_structure": "a calculated one from the Open Quantum Materials Database"}, "ground_state": {"method": "r²SCAN", "program": "our DFT code", "energy_above_hull_meV_per_atom": 0, "magnetic_order": "none"}, "notes_on_the_results": {"notes": ["Within 1.5 eV of the Fermi level the density of states, per eV and atom and averaged over about 0.1 eV, is highest (1.00) at −0.85 eV. Within 1.5 eV of the Fermi level it is lowest (0.21) at the upper end of that range."]}, "run_times": {"this_property": ["Our DFT code, r²SCAN single point with density of states (16 atoms, 210 k-points, 1,320-point k-mesh for the density of states): 41 s on 16 vCPUs (AMD EPYC)."]}}